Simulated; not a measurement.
{"formula": "Cs4CuAuAs2", "space_group": "C2/m", "property": "spin–orbit splittings at the band edges", "method": {"name": "r²SCAN with spin–orbit coupling", "program": "dft", "known_error": "In our tests on 11 semiconductors with no atom heavier than tellurium, r²SCAN's split-off energies were typically 5% under the measured ones (in Carrier and Wei, arXiv:cond-mat/0403409), while its gaps are usually too narrow, and its spin splittings have had only one test against measurement (Sakano et al., arXiv:1205.3005)."}, "notes": ["The bands, and so the gap, were made self-consistent with spin–orbit coupling, with no atom moved.", "The crystal has an inversion, which with time reversal keeps every level twofold, so no band's spins are split.", "Coordinates of k are in the reciprocal axes of the conventional cell."], "caution": "The crystal's structure or ground state is in some doubt; see the notes after the results.", "values": {"r²SCAN_gap_without_the_coupling_eV": 1.06, "r²SCAN_gap_with_the_coupling_eV": 1.03, "valence_top_at": "Γ", "conduction_bottom_at": "zone-boundary point k = (0.5, 0.5, 0)", "valence_spin_splitting_meV": 0, "valence_spin_splitting_coefficient_α_eV_Å": 0, "conduction_spin_splitting_meV": 0, "conduction_spin_splitting_coefficient_α_eV_Å": 0}, "structure": {"cell": {"a": 7.751, "b": 11.065, "c": 6.418, "beta": 90.99}, "sites": [["Cs", "8j", 0.1533, 0.3305, 0.2522], ["Cu", "2a", 0, 0, 0], ["Au", "2c", 0, 0, 0.5], ["As", "4i", 0.2317, 0, 0.2338]], "relaxed_in": "r²SCAN+rVV10", "starting_structure": "a calculated one from the Open Quantum Materials Database"}, "ground_state": {"method": "r²SCAN+rVV10", "program": "dft", "energy_above_hull_meV_per_atom": 0, "magnetic_order": "none"}, "notes_on_the_results": {"notes": ["Without the coupling, neither edge is a threefold level that lies clear of the other bands, so no split-off energy is given.", "The remaining notes are on the crystal's structure and ground state.", "At its size, the gap in r²SCAN+rVV10 is typically 20 to 40% too narrow, by our tests, and can be under half the real one."]}, "run_times": {"this_property": ["r²SCAN single point, 2 runs (8 atoms): 11 s (36 k-points) and 23 s (144 k-points) on 4 vCPUs (Intel Xeon).", "r²SCAN single point with band energies, 2 runs (8 atoms, 36 k-points): 18 s (bands at 42 k-points) and 22 s (bands at 79 k-points) on 4 vCPUs (Intel Xeon).", "r²SCAN+SOC single point with band energies (8 atoms, 36 k-points, with a search for the band edges over many further k-points): 20 s on 16 vCPUs (Intel Xeon).", "Together these used 10 vCPU-minutes."]}}